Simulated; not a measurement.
{"formula": "RbSrPS4", "space_group": "P2_1/m", "property": "relaxed structure and formation energy", "method": {"name": "r²SCAN+rVV10", "program": "dft"}, "notes": ["A learned potential took the relaxation's first steps, and DFT finished it. No distortion of lower symmetry was looked for, except any that an order of spins or orbitals brings, so the crystal may be unstable against one.", "The hull is built from a list of measured and predicted phases of these elements, in the same method. Most of those were relaxed by a learned potential and then loosely by DFT, which in a few left the potential's cell as it was.", "A label such as S1 counts that element's sites, in the structure's order.", "The gap in r²SCAN+rVV10 is typically 20 to 30% too narrow, by our tests."], "values": {"formation_energy_eV_per_atom": -1.388, "energy_above_hull_meV_per_atom": 0, "cohesive_energy_eV_per_atom": 4.05, "band_gap_eV": 2.94, "gap_is_direct": true, "least_direct_gap_eV": 2.94, "density_g_per_cm3": 2.97, "volume_Å3_per_atom": 26.54, "magnetic_order": "none", "dimensions_of_bonding": 3, "is_polar": false, "nearest_neighbours_Å": {"P–S": 2.03, "Sr–S": 2.97, "Rb–S": 3.41}, "neighbours": {"Rb": "8 S at 3.41 to 3.46 Å", "Sr": "9 S at 2.97 to 3.61 Å", "P": "4 S (1 at 2.03, 2 at 2.04 and 1 at 2.06 Å)", "S1": "1 P at 2.06 Å, 4 Sr (1 at 3.03, 2 at 3.45 and 1 at 3.61 Å) and 1 Rb at 3.46 Å", "S2": "1 P at 2.03 Å, 1 Sr at 2.97 Å and 3 Rb (1 at 3.44 and 2 at 3.45 Å)", "S3": "1 P at 2.04 Å, 2 Sr at 3.04 and 3.11 Å and 2 Rb at 3.41 and 3.44 Å"}, "shortest_distances_of_other_pairs_Å": {"Sr–P": 3.42, "Rb–P": 3.88}, "lowest_mixture_of_other_formulas": [{"formula": "Sr3P2S8", "space_group": "R-3c", "share_of_atoms": 0.619, "formation_energy_eV_per_atom": -1.433, "structure_is_by_analogy": true}, {"formula": "Rb3PS4", "space_group": "Pnma", "share_of_atoms": 0.381, "formation_energy_eV_per_atom": -1.205, "structure_is_from": "the Materials Project"}], "energy_above_that_mixture_meV_per_atom": -42}, "structure": {"cell": {"a": 6.492, "b": 6.689, "c": 9.025, "beta": 108.52}, "sites": [["Rb", "2e", 0.1984, 0.25, 0.4222], ["Sr", "2e", 0.2755, 0.25, 0.9597], ["P", "2e", 0.6905, 0.25, 0.8031], ["S", "2e", 0.8565, 0.25, 0.0392], ["S", "2e", 0.8927, 0.25, 0.6713], ["S", "4f", 0.5072, 0.5045, 0.2428]], "relaxed_in": "r²SCAN+rVV10", "before_relaxation": {"source": "a calculated one from the Alexandria database", "space_group": "P2_1/m", "cell": {"a": 6.731, "b": 6.759, "c": 9.235, "beta": 107.02}, "sites": [["Rb", "2e", 0.2265, 0.25, 0.4339], ["Sr", "2e", 0.2669, 0.25, 0.9554], ["P", "2e", 0.7003, 0.25, 0.8141], ["S", "2e", 0.863, 0.25, 0.0408], ["S", "2e", 0.8931, 0.25, 0.6786], ["S", "4f", 0.4928, 0.5072, 0.2286]]}}, "notes_on_the_results": {"notes": ["Through its 9 S, Sr shares faces with 2 Sr and 1 P, edges with 2 Sr and 3 P, and corners with 4 Sr. Through its 4 S, P shares a face with 1 Sr, and edges with 3 Sr. That count leaves out Rb.", "The formation energy is relative to bcc Rb, fcc Sr (ferromagnetic in r²SCAN+rVV10, unlike the real metal; the moments lower that metal by about 8 meV per Sr atom), black P (measured enthalpies usually start from red P or else from white P, which lies higher) and orthorhombic S₈.", "Another structure of this formula, one from our own calculations in space group P2_1, is level with the crystal, and has nearly the same volume.", "No moments survive from a start with parallel spins.", "The band gap is direct, at the zone-boundary point k = (0.5, 0, 0). Here k is in the reciprocal axes of the conventional cell."], "on_the_method": {"known_error": "On compounds with a large volume per atom in our tests, it missed measured formation enthalpies by 0.06 eV per atom and volumes by 1.7% on average. Its competing phases and elements may have used any of our builds. Put on one zero, their energies agreed within 0.13 meV per atom in nine of ten, but about one magnetic run in fifty ended in another state."}}, "run_times": {"relaxation_and_ground_state": ["The learned potential PET-MAD, first guess at the structure, which DFT may not use (14 atoms): 12 s on 4 vCPUs (Intel Xeon).", "r²SCAN+rVV10 single point (14 atoms, 24 k-points, spin-polarised): 14 s on 4 vCPUs (Intel Xeon).", "r²SCAN+rVV10 single point (14 atoms, 96 k-points): 7 s on 16 vCPUs (AMD EPYC).", "r²SCAN+rVV10 relaxation (14 atoms, 24 k-points, 7 steps): 25 s on 16 vCPUs (Intel Xeon).", "r²SCAN+rVV10 single point with band energies, 2 runs (14 atoms, 24 k-points): 6 s (bands at 27 k-points) and 10 s (bands at 84 k-points) on 16 vCPUs (AMD EPYC).", "Together these used 15 vCPU-minutes."]}}